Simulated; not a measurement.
{"formula": "Ti5Co4Ni", "space_group": "P4/mmm", "property": "magnetocrystalline anisotropy and orbital moments", "method": {"name": "r²SCAN with spin–orbit coupling, in the projected form, by second variation, summed by tetrahedra", "program": "dft", "known_error": "On 20 ferromagnetic metals in our tests, given their measured structures and orders, it had the measured easy direction for 16 and the anisotropy constant within a factor of two for 10, but another order can reverse its sign. r²SCAN has no unique form for spins that can tilt. On 60 random magnets with small cells, in the DFT code but with smearing, older PAW data and coarser k-meshes, the spin–orbit part in its multicollinear form, which we trust less, differed from the projected form's by a median of 21%, and had the other sign for 6. In the projected form, second variation came within 10% of self-consistent runs for 56 of the 58 of those that had both."}, "notes": ["The anisotropy is for 0 K, and includes the dipolar energy. We haven't tested the orbital moments against measurements.", "The remaining notes are on the crystal's structure and ground state.", "r²SCAN puts the magnetic metals Cr, Fe and Co too low in energy beside many of their compounds, so one that has been made can seem unstable, most of all where that element is among its competing phases.", "r²SCAN can give a metal moments that are too large, or that the real one lacks, and can choose the wrong order."], "caution": "Some of these results are doubtful; see the notes after them.", "structure": {"cell": {"a": 2.987, "c": 14.971}, "sites": [["Ti", "1a", 0, 0, 0], ["Ti", "2g", 0, 0, 0.1995], ["Ti", "2g", 0, 0, 0.399], ["Co", "2h", 0.5, 0.5, 0.0992], ["Co", "2h", 0.5, 0.5, 0.3], ["Ni", "1d", 0.5, 0.5, 0.5]], "relaxed_in": "r²SCAN", "starting_structure": "a calculated one from the Alexandria database"}, "values": {"anisotropy_constant_MJ_per_m3": -0.061, "anisotropy_energy_meV_per_magnetic_atom": -0.013, "easy_plane_at_right_angles_to": "c", "direction_is_clear_of_the_k_point_error": true, "orbital_moments_μB": {"spins along c": {"Ti1": -0.011, "Ti2": -0.011, "Ti3": -0.006, "Co1": 0.042, "Co2": 0.044}, "spins along a": {"Ti1": -0.012, "Ti2": -0.011, "Ti3": -0.005, "Co1": 0.042, "Co2": 0.044}}}, "ground_state": {"method": "r²SCAN", "program": "dft", "energy_above_hull_meV_per_atom": 18, "magnetic_order": "antiferromagnetic"}, "notes_on_the_results": {"notes": ["In the calculated order, spins are parallel out to 5.97 Å, and opposed in all of the Co2–Co2 pairs at 5.99 Å and in none of the Co1–Co1 pairs at 6.68 Å. An element's sites are numbered as they come in the structure. The real crystal's pattern can be another.", "Spin–orbit coupling is added to the collinear state by second variation. In r²SCAN the spin moments within atomic spheres are Ti1 ±0.27, Ti2 ±0.27, Ti3 ±0.16, Co1 ±1.40, Co2 ±1.46 μB.", "The spins lie in the plane at right angles to c. Along c they cost 0.0126 meV per magnetic atom more, so K = −0.061 MJ/m³, to within about 0.001 from the k-points and how they are summed.", "In meV per magnetic atom, the energy along a less that along c is made of −0.0012 from spin–orbit coupling in second variation with smearing, +0.0006 from removing the smearing and −0.0120 from the dipolar fields between the atoms (without a sample's shape). Half the change in each element's spin–orbit energy is Ti +0.0016, Co −0.0050, Ni +0.0020. That splits what two elements cause together equally between them, and would add up to the first part if second order were exact.", "Orbital moments are means over a site's atoms, projected on orthogonalised (Löwdin) atomic orbitals, in second variation, and positive where parallel to the atom's spin.", "The elements' parts nearly cancel, so second variation may be far off a self-consistent result.", "The dipolar part is summed over the spin density of the run without spin–orbit coupling. It leaves out each atom's field on itself, taking an atom to be all the points that lie nearest to it.", "In its projected form, r²SCAN sees the spin density only along the direction that is being tested, so a tilt of the spins away from that direction has no exchange field.", "The finest k-mesh has 1,296 points. The directions' energies are summed on it by tetrahedra, which have no smearing but converge more slowly with the k-mesh. The density, the spin and orbital moments and the elements' shares have a Gaussian smearing of 0.1 eV. The PAW data and the cutoff, of 561 eV, are the defaults of the DFT code."]}, "run_times": {"this_property": ["r²SCAN single point (20 atoms, 162 k-points, spin-polarised): 45 s on 8 vCPUs (Intel Xeon).", "NumPy and SciPy, dipolar sum over the spin density: 14 s on 8 vCPUs (Intel Xeon).", "r²SCAN single point with force-theorem magnetic anisotropy, continued from the converged state, 2 runs (20 atoms, 162 k-points, spin-polarised): 2.5 min and 7.2 min (1,296-point k-mesh for the non-self-consistent bands) on 8 vCPUs (Intel Xeon).", "Together these used 86 vCPU-minutes."]}}